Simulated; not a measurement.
{"property": "how strain changes a hop's barrier", "host": "bixbyite Y2O3", "formula": "Y2O3", "defect": "an interstitial Fe", "symbol": "Fe_i", "method": "Plane-wave PAW DFT, in a supercell of 160 sites with one k-point away from Γ, Gaussian smearing of 0.01 eV and no symmetry, at 0 K and without vibrations, dispersion or spin–orbit coupling. The starts are the lowest form and the highest saddle of the lowest path for long-range travel that a search with elastic bands had found in r²SCAN, without strain and with an older build. r²SCAN relaxed the atoms to 0.005 eV/Å without strain, and to 0.01 at each strain of the series. The saddle, to twice those forces, came from a minimum-mode search that tested its curvature and order once but not its ends, and was mostly followed by relaxations across that mode and our own Newton steps along it. HSE06 and PBEsol each moved the atoms again, without strain. Each method has its own lattice and elastic constants, and its cutoff's middle is 570 eV in r²SCAN, 510 eV in HSE06 and 510 eV in PBEsol. Each relaxed cell was searched for lower electronic states, with an open shell's net spin held. A strained one starts from the unstrained structure and magnetic order, so another form may come lower under strain. Dipoles come from the stress less the perfect supercell's, averaged over the defect's own symmetry.", "known_error": "This kind missed its check against measurements. The main methods missed five measured migration volumes, all small, by 93% of their mean size on average. Only one was in a host with a gap, germanium, where r²SCAN has the right sign but over twice the size. No saddle's anisotropy was checked. A migration volume can depend on the supercell's size, mostly in oxides and Ge. In r²SCAN a larger supercell changed 13 of 77 migration volumes by over 10% and 0.5 Å³, with a median of 19% among those. Ten of them were among the 32 in oxides, and two among the five in Ge.", "definitions": "Strain and stress are positive in tension. The conventional cell's a lies along x and its b in the plane of x and y, and tensors are listed as xx, yy, zz, yz, xz and xy. The elastic dipole is minus the formation energy's slope in the strain, with the atoms' chemical potentials fixed. The relaxation volume is that energy's slope in the pressure, where 1 Å³ is 6.24 meV/GPa. It's the crystal's change of volume at a fixed number of sites. An atom's listed neighbours are only its nearest, and may leave out bonds that are over about a tenth longer. The barrier is the saddle's energy over the lowest form's, which needn't lie beside it, and leaves out the defect's formation. The migration dipole is the saddle's less the mean over the lowest form's orientations, and a positive migration volume means that pressure raises the barrier. Under biaxial strain the crystal is a film on the named plane with a free face, and under uniaxial stress a bar along the named direction with free sides, both by linear elasticity. Slopes are for the printed orientation under each equivalent plane or direction. The series takes at each sign the one that lowers the energy most, as if the defect could turn, and does so for the form and the saddle separately, so it gives the easiest copy of this hop, which needn't be enough for long-range travel. The barrier's slopes hold only while a strain splits the lowest form's orientations by less than kT.", "notes": ["Another form lay within 0.15 eV of the lowest, and could fall below it under strain.", "This charge needn't be the stable one at a given Fermi level.", "All the methods share a supercell and k-point that needn't have the host's symmetry. Where an unpaired electron has nearly equal orbitals to choose from, that can pick one or turn the dipole."], "host_crystal": {"space_group": "Ia-3", "a_b_c_Å": {"r²SCAN": [10.609, 10.609, 10.609], "HSE06": [10.587, 10.587, 10.587], "PBEsol": [10.544, 10.544, 10.544]}, "volume_per_atom_Å3": {"r²SCAN": 14.93, "HSE06": 14.83, "PBEsol": 14.65}, "bulk_modulus_GPa": {"r²SCAN": 149, "HSE06": 149, "PBEsol": 149}, "elastic_constants_in_r²SCAN_GPa": {"C11": 223, "C12": 112, "C44": 75}, "band_gap_eV": {"r²SCAN": 4.67, "HSE06": 5.69, "PBEsol": 4.12}, "gap_under_pressure_meV_per_GPa": {"r²SCAN": 27.2, "HSE06": 28.9, "PBEsol": 25.6}}, "lowest_form": {"charge": 0, "net_spin_μB": 2, "structure_in_r²SCAN": {"point_group_within_0.04_Å": "-3", "in_words": "One Fe lies between the sites, with 6 O at 2.32 to 2.33 Å and 6 Y at 2.73 to 2.74 Å. The largest moments, in μB, are 2.15 on Fe.", "nearest_atoms_Å": ["Fe 0.00 0.00 0.00", "O 1.17 -1.57 1.25", "O -1.26 1.17 1.57", "O 1.25 -1.18 -1.57", "O 1.57 1.25 1.18", "O -1.18 1.57 -1.25", "O -1.57 -1.25 -1.17", "Y -0.33 0.01 -2.71", "Y 0.01 2.71 0.33", "Y 2.71 -0.33 -0.01", "Y -2.72 0.33 0.01", "Y 0.33 -0.01 2.72", "Y -0.01 -2.72 -0.33"]}, "Bader_charges_and_volumes_in_r²SCAN": "Fe +0.32 e and 13.9 Å³; the perfect host's O -1.47 e and 16.2 Å³; the perfect host's Y +2.21 e and 12.9 Å³", "elastic_dipole_eV": {"r²SCAN": [5.6, 5.6, 5.6, -0.8, -0.8, 0.8], "HSE06": [6.8, 6.8, 6.8, -0.3, -0.3, 0.3], "PBEsol": [5.0, 5.0, 5.0, -1.0, -1.0, 1.0]}, "relaxation_volume_Å3": {"r²SCAN": 6.0, "HSE06": 7.3, "PBEsol": 5.4}}, "saddle": {"charge": 0, "net_spin_μB": 2, "structure_in_r²SCAN": {"point_group_within_0.04_Å": "1", "in_words": "One Fe lies between the sites, with 2 O at 1.96 to 1.99 Å, 1 Y at 2.35 Å and 2 Y at 2.71 to 2.80 Å. One Y has 3 O at 2.20 to 2.23 Å, 1 Fe at 2.35 Å, 1 O at 2.42 Å and 2 O at 2.69 to 2.73 Å, and lies 0.63 Å from a site of Y, which in the perfect crystal has 6 neighbours at a mean 2.28 Å. The largest moments, in μB, are 2.16 on Fe and -0.12 on Y.", "nearest_atoms_Å": ["Y 0.88 -0.55 -0.55", "Fe -0.88 0.55 0.55", "O -1.05 -1.28 1.23", "O -0.87 1.37 -1.26", "O 2.07 0.90 -1.70", "O 1.91 -1.84 0.92", "O -0.59 -1.67 -1.79", "O 1.47 1.06 1.16", "Y -2.59 2.51 -0.22", "Y -2.21 -0.22 2.89"]}, "Bader_charges_and_volumes_in_r²SCAN": "Fe +0.41 e and 13.9 Å³; Y +1.87 e and 14.4 Å³", "elastic_dipole_eV": {"r²SCAN": [6.5, 7.2, 9.4, -1.8, -3.5, -3.2], "HSE06": [5.0, 9.0, 10.7, -2.4, -2.6, -3.5], "PBEsol": [5.6, 7.0, 8.9, -1.6, -3.4, -3.6]}, "relaxation_volume_Å3": {"r²SCAN": 8.3, "HSE06": 8.8, "PBEsol": 7.7}}, "hop": {"largest_moves_between_its_ends": "Fe by (-1.5, -0.7, -0.6) Å", "barrier_eV": {"r²SCAN": 0.91, "HSE06": 0.94, "PBEsol": 0.91}, "migration_dipole_eV": {"r²SCAN": [0.9, 1.6, 3.8, -1.8, -3.5, -3.2], "HSE06": [-1.8, 2.2, 3.9, -2.4, -2.6, -3.5], "PBEsol": [0.6, 2.0, 3.8, -1.6, -3.4, -3.6]}, "migration_volume_Å3": {"r²SCAN": 2.3, "HSE06": 1.5, "PBEsol": 2.3}, "slopes_of_the_barrier": {"meV_per_%_of_biaxial_strain": {"(0 0 1)": {"r²SCAN": 13, "HSE06": 35, "PBEsol": 14}, "(0 1 0)": {"r²SCAN": -31, "HSE06": 0, "PBEsol": -24}, "(1 0 0)": {"r²SCAN": -45, "HSE06": -78, "PBEsol": -52}}, "meV_per_%_of_strain_under_uniaxial_stress": {"[1 1 0]": {"r²SCAN": 44, "HSE06": 56, "PBEsol": 48}, "[1 -1 0]": {"r²SCAN": -33, "HSE06": -28, "PBEsol": -37}, "[1 0 -1]": {"r²SCAN": -54, "HSE06": -32, "PBEsol": -51}, "[1 0 1]": {"r²SCAN": 29, "HSE06": 32, "PBEsol": 31}, "[0 1 -1]": {"r²SCAN": -39, "HSE06": -60, "PBEsol": -40}, "[0 1 1]": {"r²SCAN": 4, "HSE06": -3, "PBEsol": -1}}}, "classical_rates_with_an_assumed_prefactor_of_1e13_per_s": {"at_400_°C": {"log10_of_hops_per_s": {"r²SCAN": 6.2, "HSE06": 5.9, "PBEsol": 6.2}, "factor_at_1_GPa_of_pressure": {"r²SCAN": 0.78, "HSE06": 0.85, "PBEsol": 0.78}, "range_of_the_methods_in_decades": 0.3}}}, "agreement_of_the_methods": "Each of the defect's volumes and slopes has 3 methods. Of the 11 that aren't close to zero, they differ on the sign of 1 (the biaxial slope for the barrier on (0 1 0)), and their range is a median 34% of the largest size.", "series_in_r²SCAN": {"hydrostatic_pressure": {"volume_change_%": [-1.5, 0.0, 1.5], "pressure_GPa": [2.31, 0.0, -2.16], "lowest_form": {"change_in_formation_energy_meV": [86, 0, -82], "mean_distance_from_Fe_to_its_6_nearest_O_Å": [2.315, 2.325, 2.336]}, "saddle": {"change_in_formation_energy_meV": [116, 0, -115], "mean_distance_from_Fe_to_its_2_nearest_O_Å": [1.972, 1.973, 1.977]}, "barrier_eV": [0.94, 0.91, 0.877]}, "biaxial_strain_on_(0 0 1)_unless_another_is_named": {"strain_%": [-2.0, -1.0, 0.0, 1.0, 2.0], "stress_GPa": [-4.7, -2.29, 0.0, 2.16, 4.2], "volume_change_per_unit_strain": 0.99, "lowest_form": {"change_in_formation_energy_meV": [126, 60, 0, -52, -96], "mean_distance_from_Fe_to_its_6_nearest_O_Å": [2.311, 2.318, 2.325, 2.333, 2.34]}, "saddle": {"plane": ["(0 0 1)", "(0 0 1)", null, "(1 0 0)", "(1 0 0)"], "change_in_formation_energy_meV": [65, 37, 0, -108, -230], "mean_distance_from_Fe_to_its_2_nearest_O_Å": [1.995, 1.991, 1.973, 2.004, 2.024]}, "barrier_eV": [0.849, 0.887, 0.91, 0.854, 0.777]}, "uniaxial_stress_along_[1 1 0]_unless_another_is_named": {"strain_%": [-1.0, 0.0, 1.0], "stress_GPa": [-1.81, 0.0, 1.76], "volume_change_per_unit_strain": 0.4, "lowest_form": {"direction": ["[1 -1 0]", null, "[1 1 0]"], "change_in_formation_energy_meV": [13, 0, -33], "mean_distance_from_Fe_to_its_6_nearest_O_Å": [2.319, 2.325, 2.324]}, "saddle": {"direction": ["[1 1 0]", null, "[1 0 -1]"], "change_in_formation_energy_meV": [-26, 0, -80], "mean_distance_from_Fe_to_its_2_nearest_O_Å": [1.98, 1.973, 1.966]}, "barrier_eV": [0.871, 0.91, 0.863]}}, "run_times": ["r²SCAN relaxation and search for lower states of the perfect supercell, in the DFT code (160 atoms): 117 s on 16 vCPUs (AMD EPYC).", "r²SCAN relaxation and search for lower states, in the DFT code (161 atoms): 423 s on 16 vCPUs (AMD EPYC 9755).", "r²SCAN relaxations and searches for lower states under strain of the perfect supercell, in the DFT code, 6 runs (160 atoms): 215 to 550 s each on 16 vCPUs (AMD EPYC).", "r²SCAN relaxations and searches for lower states under strain, in the DFT code (161 atoms): 2,543 s on 16 vCPUs (AMD EPYC 9755).", "r²SCAN saddle search and search for lower states, in the DFT code (161 atoms): 2,746 s on 16 vCPUs (AMD EPYC 9755).", "r²SCAN saddle searches and searches for lower states under strain, in the DFT code (161 atoms): 6,353 s on 16 vCPUs (Intel Xeon Platinum 8488C).", "HSE06 relaxation and search for lower states of the perfect supercell, in the DFT code (160 atoms): 39 s on one H200.", "HSE06 relaxation and search for lower states, in the DFT code (161 atoms): 63 s on one H100.", "HSE06 saddle search and search for lower states, in the DFT code (161 atoms): 124 s on one H100.", "PBEsol relaxation and search for lower states of the perfect supercell, in the DFT code (160 atoms): 136 s on 8 vCPUs (AMD EPYC).", "PBEsol relaxation and search for lower states, in the DFT code (161 atoms): 325 s on 8 vCPUs (AMD EPYC 9755).", "PBEsol saddle search and search for lower states, in the DFT code (161 atoms): 925 s on 8 vCPUs (AMD EPYC 9755)."]}